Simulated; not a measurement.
{"material": "amorphous Zr₅₇Al₃₃Hf₁₀ oxide", "nominal_atomic_percent": {"Al": 11.64, "Hf": 3.53, "O": 64.73, "Zr": 20.11}, "how_its_cells_were_made": "The learned potential PET-MAD-S 1.6 cooled 6 melts of about 100 atoms (starting temperature 3600 to 4200 K) at 78 to 93 K/ps, with its pressure corrected to DFT's, to 45% of their starting temperature, and then to 300 K in a few ps. VASP, in r²SCAN+rVV10 without spin, then relaxed each glass's atoms and volume at 0 K. Springs kept the hot anions from pairing. So fast a quench leaves more disorder than a real glass has, and the composition may really crystallise or unmix.", "cell": "Number 6 of 6. One cell's values scatter about the glass's.", "atoms_in_the_cell": {"Al": 12, "Hf": 3, "O": 64, "Zr": 20}, "structure": {"method": "A learned potential's quench, last relaxed in r²SCAN+rVV10 by our DFT code.", "cubic_cell_side_angstrom": 10.525, "positions_angstrom": {"Al": [[2.37, 1.73, 5.7], [1.06, 10.45, 0.4], [2.51, 7.99, 9.54], [5.57, 0.66, 5.68], [6.07, 4.68, 7.03], [3.46, 9.82, 7.45], [6.22, 9.33, 3.32], [9.05, 10.02, 2.5], [7.91, 7.2, 1.73], [1.22, 9.55, 4.13], [0.68, 9.94, 7.58], [0.05, 3.56, 6.52]], "Hf": [[10.12, 4.33, 2.05], [8.7, 1.74, 0.49], [2.67, 5.01, 0.65]], "O": [[3.18, 6.31, 9.38], [6.33, 0.27, 7.41], [2.11, 10.32, 2.02], [1.69, 0.7, 4.37], [6.75, 3.29, 8.01], [5.62, 5.54, 8.53], [1.73, 3.08, 6.98], [5.34, 1.51, 10.45], [10.32, 8.34, 8.01], [4.46, 4.35, 6.28], [4.18, 1.77, 5.7], [7.79, 8.38, 7.38], [6.22, 3.06, 3.4], [9.68, 3.29, 8.06], [2.22, 8.65, 7.93], [8.41, 5.38, 1.28], [5.79, 0.46, 3.88], [1.7, 3.95, 2.0], [10.38, 6.06, 3.13], [4.45, 9.71, 5.99], [0.98, 5.75, 8.05], [7.38, 6.41, 3.33], [0.58, 5.72, 0.52], [6.99, 9.12, 5.0], [3.95, 3.19, 8.66], [9.32, 7.8, 0.75], [2.34, 3.08, 4.44], [2.1, 0.54, 7.03], [0.82, 0.28, 9.16], [3.82, 0.35, 8.84], [8.54, 4.04, 3.42], [7.83, 1.04, 9.41], [7.01, 3.13, 0.85], [7.68, 8.88, 2.41], [1.89, 1.6, 0.42], [10.43, 5.13, 5.8], [7.38, 5.03, 5.98], [2.29, 8.19, 3.7], [3.89, 2.25, 2.55], [7.82, 1.04, 2.17], [9.89, 0.14, 0.99], [9.82, 3.33, 0.23], [7.07, 1.78, 5.68], [4.89, 8.59, 8.28], [6.29, 6.69, 1.03], [4.86, 8.18, 3.38], [8.75, 6.1, 8.98], [10.46, 9.0, 3.0], [9.05, 0.14, 4.21], [9.5, 2.5, 5.66], [9.43, 7.42, 5.43], [6.86, 8.63, 9.87], [3.96, 8.46, 10.52], [4.56, 5.19, 3.42], [0.65, 9.15, 5.8], [10.26, 2.34, 2.7], [2.51, 6.28, 6.02], [4.72, 4.63, 0.58], [9.5, 0.2, 7.16], [1.38, 8.65, 0.2], [2.71, 6.78, 1.68], [1.83, 3.94, 9.53], [5.2, 6.77, 5.78], [5.26, 10.0, 1.67]], "Zr": [[8.3, 2.08, 4.07], [2.91, 4.83, 7.73], [5.64, 3.4, 9.71], [8.67, 5.68, 4.72], [2.3, 1.83, 8.99], [10.21, 4.81, 9.37], [5.81, 10.37, 9.31], [4.33, 3.39, 4.37], [1.82, 1.93, 2.63], [0.62, 7.41, 1.86], [6.63, 4.81, 2.16], [0.67, 7.01, 6.49], [3.81, 6.75, 4.41], [5.34, 7.07, 9.86], [8.18, 1.82, 7.39], [5.96, 8.35, 6.56], [3.54, 8.87, 1.94], [5.64, 1.47, 2.02], [8.76, 8.0, 9.23], [8.91, 9.32, 5.8]]}}, "density": {"method": "The volume that VASP's r²SCAN+rVV10 gave after the learned potential's quench.", "known_error": "It was 4% from the measured density (root mean square) in 45 oxide glasses and dense films.", "g_per_cm3": 5.28}, "thermal_conductivity": {"method": "Calculated by the harmonic theory of Allen and Feldman, in r²SCAN+rVV10 without spin, by our plane-wave PAW DFT code. That relaxed the cell's atoms again at its volume, to 0.003 eV/Å, and found its force constants by perturbation theory, at 500 eV and Γ. They were interpolated to 4×4×4 wavevectors, with the long-ranged forces of the Born charges. A mode's diffusivity sums its couplings to the others by the heat flux, and we gave that sum's delta function a Gaussian's standard deviation of 1.3 meV, which is four spacings of the lower half of the modes. The modes have Bose–Einstein statistics, and the structure is frozen at every temperature. Anharmonicity, the long free paths of sound waves, any electrons' heat and a film's interfaces are left out.", "known_error": "It usually reads low, and it failed its check on films. For about 55 bulk oxide glasses at room temperature, it gave a median 0.8 of the measured value, and 0.65 to 1.1 for eight in ten. About a quarter of those were measured as diffusivities, which we multiplied by our own heat capacities. For 19 oxide and nitride films the median was 0.8 too, but that range was 0.5 to 1.6, and it predicted the changes between one laboratory's films no better than assuming none. In–Zn and In–Ga–Zn oxides read 0.45 to 0.75, and no oxide of Hf or Zr could be checked. Other temperatures are nearly unchecked, and the cold values can be much lower still, as Si₃N₄'s was at 100 K.", "at_300_k_w_per_m_k": 1.04, "along_x_y_and_z_at_300_k_w_per_m_k": [0.99, 1.08, 1.07], "by_temperature_w_per_m_k": {"100 K": 0.469, "150 K": 0.686, "200 K": 0.847, "250 K": 0.961, "300 K": 1.04, "400 K": 1.15, "500 K": 1.21, "600 K": 1.24}}, "dielectric_response": {"method": "Perturbation theory in r²SCAN+rVV10 by our DFT code, on a shifted 2×2×2 mesh, with the ions' part from the harmonic modes at Γ. One soft mode can dominate that part in a cell.", "known_error": "These weren't themselves checked against measurements. In 356 oxide cells both constants were a median 2% above those of a method in VASP, whose static constant erred by about 25% against measured oxides. That one was 1.6 to 1.8 times too high for five of nine films with much La or Zr, and only 0.4 to 0.6 of the four highest measured constants, those of Nb₂O₅, SrTa₂O₆, LaLuO₃ and a bismuth borate.", "electronic_dielectric_constant": 4.16, "static_dielectric_constant": 18.7, "mean_born_charges_e": {"Al": 3.04, "Hf": 4.71, "O": -2.37, "Zr": 5.06}}, "run_times": ["r²SCAN+rVV10 relaxation, perturbation theory with a field and Allen–Feldman sums in our DFT code (99 atoms): 457 s on 16 vCPUs (AMD EPYC)."]}